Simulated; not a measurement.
{"formula": "Sr2HfO4", "space_group": "I4/mmm", "property": "point defect", "of": {"defect": "interstitial Hf"}, "method": {"name": "DD-RSH-CAM supercell at one k-point, with the atoms held where r²SCAN left them after a search in PBEsol, and corrected for its size", "program": "VASP 6.6.1, with our DFT code for the band gap and the permittivities, and pydefect 0.10.1 for the correction"}, "notes": ["Charges from +4 to +2 were calculated, in a supercell of 63 atoms whose images lie 10.8 Å apart. There, at one mean-value k-point, away from Γ, VASP relaxed nine defect structures with PBEsol, and then, with r²SCAN, the best at each charge that the defect held. A relaxation stops, often at its first step in the second functional, once it is predicted to gain under 4 meV more in the first or 8 meV in the second, and that gain is counted. One that runs out of steps may have up to 50 meV left. The size correction (after Kumagai and Oba) uses a static permittivity of 16 to 92 by axis.", "Where Hf has a partly filled d or f shell, its levels are less sure, since its structures and spins come from semilocal functionals, and a hybrid too can misplace such a shell.", "Each charge's spin was chosen at a k-point that splits degenerate levels, and in PBEsol unless another came close there, so a higher one may be the true one. Only its likeliest places were calculated, so a lower one may have been missed. Only the nearest neighbours are listed, so longer bonds may be left out.", "The remaining notes are on the crystal's structure and ground state.", "The gap in r²SCAN is typically 20 to 30% too narrow, by our tests."], "caution": "Some of these results are doubtful; see the notes after them.", "values": {"host_band_gap_eV": 6.71, "stable_charges": null, "transition_levels": [{"charges": "+4/+2", "above_valence_band_eV": 4.81, "below_conduction_band_eV": 1.9}, {"charges": "+2/+1", "above_valence_band_eV": null, "below_conduction_band_eV": null}, {"charges": "+1/0", "above_valence_band_eV": null, "below_conduction_band_eV": null}]}, "structure": {"cell": {"a": 4.09, "c": 12.745}, "sites": [["Sr", "4e", 0, 0, 0.3526], ["Hf", "2a", 0, 0, 0], ["O", "4c", 0, 0.5, 0], ["O", "4e", 0, 0, 0.1643]], "relaxed_in": "r²SCAN", "starting_structure": "a calculated one from the Materials Project"}, "ground_state": {"method": "r²SCAN", "program": "our DFT code", "energy_above_hull_meV_per_atom": 25, "magnetic_order": "none"}, "notes_on_the_results": {"notes": ["The perfect crystal gains by a distortion that a defect or a carrier set off in another calculation, so it is probably unstable at 0 K, and these numbers are for the undistorted form.", "VASP then ran DD-RSH-CAM on three of the defect's structures and on the perfect cell, with the atoms held. Those are the states that were stable in r²SCAN or might become so, with any other spin that lay lowest in PBEsol but that neither of the two could hold, and the hybrid hasn't tested any other charge. The valence-band top is the perfect cell's highest level, moved by r²SCAN's step from its k-point to the true top, and the gap of 6.7 eV is DD-RSH-CAM's by our DFT code. These values leave out spin–orbit coupling, which hardly changes the ground state's gap. DD-RSH-CAM's share of exact exchange falls from 100% at short range to 26% at long range, which is the inverse of the crystal's electronic permittivity, and is half way between at 0.3 Å. Where a band edge is made of d levels whose shell isn't full, DD-RSH-CAM's gap can be far too wide: by 1 to 3 eV in the monoxides from MnO to NiO (Liu et al., 2020, J. Phys.: Condens. Matter 32, 015502). In our tests it is 0.7 eV too wide in TiO₂, whose shell is empty, and in LiCoO₂, whose cobalt has no moment, it is 6.5 eV where HSE06 gives 4.2.", "The study in r²SCAN has these doubts. Whether a charge more negative than +2 is stable isn't known, since that turns on an energy that this method can't give. The hybrid ran only on its structures, so a level beside a charge of +1 and 0 isn't settled here either.", "As the Fermi level rises through the gap, the defect's charge seems to go from +4 to +2, then +1, then 0. (+4/+2) lies 4.81 eV above the valence-band top and 1.90 eV below the conduction-band bottom. It takes more than one electron at once, but there the charge +3 lies 0.05 eV higher, so near that a negative U isn't shown. (+2/+1) isn't settled: at a charge of +1, its electron might trap itself in so polar a crystal, and no distortion that would trap it was calculated. (+1/0) isn't settled: at a charge of +1, its electron might trap itself in so polar a crystal, and no distortion that would trap it was calculated. It isn't known whether the defect can turn negative.", "Counting from the valence-band top, the study from r²SCAN's energies, in HSE06's gap of 5.3 eV, has (+4/+2) at 3.91 eV; (+2/+1) not settled; (+1/0) not settled. That puts (+4/+2) 1.36 eV below HSE06's conduction-band bottom. Not all of that study's levels are settled.", "At a charge of +4, it has 5 O at 1.93 to 2.15 Å, and one Sr atom has moved 1.0 Å away from it. At a charge of +2, it has 4 O at 2.01 to 2.11 Å, and one Sr atom has moved 1.9 Å away from it.", "At a charge of +4, DD-RSH-CAM leaves a force of 0.8 eV/Å, net of any in the perfect cell, on an atom, so that state might gain up to some tenths of an eV by relaxing.", "The remaining notes are on the crystal's structure and ground state.", "Another structure of this formula, one from the Materials Project in space group P4_2/ncm, lies 13 meV per atom below the crystal."], "on_the_method": {"known_error": "This sort of defect wasn't checked systematically, but donors' levels deeper than 0.1 eV were 0.4 eV from measured ones on average, and anion vacancies' 0.2 eV."}}, "run_times": {"this_property": ["Our DFT code, r²SCAN DFPT permittivity and Born charges with their ground state (7 atoms, 100 k-points, further k-points of its own for the field's response): 16 s on 4 vCPUs (AMD EPYC).", "Our DFT code, RPA@r²SCAN dielectric matrix at one q-point with its ground state (7 atoms, 9 k-points, 957 empty bands, 150 eV screening cutoff): 9 s on 16 vCPUs (AMD EPYC).", "Our DFT code, DD-RSH-CAM single point (7 atoms, 75 k-points): 17 s on 16 vCPUs (AMD EPYC).", "Our DFT code, DD-RSH-CAM's screened stand-in single point with band energies (7 atoms, 75 k-points, bands at 3 k-points): 23 s on 16 vCPUs (AMD EPYC).", "Our DFT code, r²SCAN single point (7 atoms, 100 k-points): 8 s on 4 vCPUs (AMD EPYC).", "Our DFT code, HSE06 single point with band energies (7 atoms, 75 k-points, bands at 3 k-points): 24 s on 16 vCPUs (AMD EPYC).", "Our DFT code, r²SCAN single point with band energies (7 atoms, 243 k-points, bands at 4 k-points): 8 s on 4 vCPUs (AMD EPYC).", "Our DFT code, r²SCAN DFPT Γ-point phonons, permittivity and Born charges with their ground state (7 atoms, 100 k-points, further k-points of its own for the field's response): 38 s on 4 vCPUs (AMD EPYC).", "pydefect, finite-size charge corrections, 15 runs: 2 to 3 s each on 4 vCPUs, summing to 35 s.", "Its runs, timed or not, include those on the perfect crystal, and the semilocal search for the defect's structures."]}}